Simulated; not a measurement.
{"subject": "Diffusion of one Ag adatom on Rh(111) under 3% of biaxial tension", "series": ["Adatoms on Rh(111) under 3% of biaxial tension, in which the adatom changes", "Ag adatoms on Rh(111), under strain, in which the biaxial strain changes"], "substrate": "The cell has Rh₆₄ and one adatom, in 11.01 × 11.01 Å at 60°, and is 22.1 Å high. It was cut from the fcc crystal (a = 3.780 Å in PBEsol), with close-packed rows along x, and its lowest 32 atoms are held. The clean slab was relaxed in each semilocal method, also from one random shake, which found nothing lower by over 0.02 eV. No other reconstruction was tried, whatever the real face does.", "method": {"PBEsol": "Plane-wave PAW in the DFT code, with a cutoff of 420 eV (the middle of a smooth one), 3 × 3 k-points centred on Γ, Gaussian smearing of 0.15 eV extrapolated to zero, and a dipole correction. Sites and saddles were run without spin, unless a test of each found a lower magnetic state. Each site and saddle is converged to 0.03 eV/Å on DFT's own forces, and each saddle's DFT curvature along its path is negative or nearly zero, unless a doubt says otherwise. Forces had an SCF tolerance of 1e-6 eV an atom, which is looser than the default. Each energy had the default, and the program's search for lower electronic states. In a magnetic slab that search keeps the order of the slab's moments.", "r²SCAN+rVV10": "Converged in the same way at its own lattice constant (+0.2%), with a cutoff of 450 eV. Its points began at PBEsol's, and it had no search of its own for other sites or paths.", "RPBE": "Converged in the same way at its own lattice constant (+1.9%), with a cutoff of 420 eV. Its points began at PBEsol's, and it had no search of its own for other sites or paths.", "search": "The learned potential PET-MAD-S v1.6.0, corrected to this case's 11 PBEsol points, proposed the structures. From 6 unlike places it found 2 sites and traced 1 path between sites, and 4 exchanges with one surface atom, of which DFT followed the lowest if it came within about 0.6 eV of the hops. Every energy here is DFT's, but which sites a saddle joins, and the stability of each point in other directions, rest on that corrected potential. An exchange that DFT didn't follow can still end far below the adatom's lowest site.", "left_out": "The energies have no zero-point or thermal part, and no spin–orbit coupling. The cell is neutral, and the surface has no defects but those named."}, "known_errors": ["No measurement on a strained, capped, alloyed or partly covered metal was compared. Against 87 measured barriers on flat faces, mostly of metals, r²SCAN+rVV10's median error is 26% (0.08 eV), more often too high than too low, which misses our mark of 20%. Between cases that share an adatom or a substrate and differ by over 0.1 eV, it has the right order in 169 of 186 pairs, with a mean error of 47% of the mean difference. The measurements have errors too, and those of different laboratories sometimes differ severalfold. On the 67 that all three have, the median errors are 25% in r²SCAN+rVV10, 26% in PBEsol and 19% in RPBE.", "Against 26 measured adsorption energies of metal atoms, nearly all on metals, r²SCAN+rVV10's median error is 26% (0.53 eV; always guessing the measured median gives 15%), and it binds too strongly in 21. That misses our mark of 10%.", "A harder search from other starts, begun on another potential, was made for 24 random cases of this sort. It changed none of 31 barriers by over 0.03 eV, and 2 more had a value in only one of the searches. Rearranged structures are only met by chance, and it met one over 0.1 eV below the usual search's lowest in 1 of those cases. In one its lowest site was 1.6 eV (20%) higher.", "In 15 random cases on flat metals, two more layers with a finer k-mesh and more vacuum changed barriers by a mean of 0.01 eV (2% of their mean size) and at most 0.03 eV, and adsorption energies by a mean of 0.04 eV (1% or less of their mean size) and at most 0.14 eV. In 1 case the larger cell gave no barrier. In one more the two cells' lowest sites were unlike structures, 2.8 eV apart.", "In 11 random cases on flat metals, a wider cell changed barriers by a mean of 0.01 eV (3% of their mean size) and at most 0.07 eV, and adsorption energies by a mean of 0.04 eV (1% of their mean size) and at most 0.11 eV. In one more the two cells' lowest sites were unlike structures, 1.1 eV apart."], "meanings": "An adsorption energy is from the clean slab and the free atom, and is negative where the atom binds. A barrier for hopping is the highest saddle on the lowest route that was found from the adatom's lowest site to a copy of it, less that site's energy. A structure counts as rearranged, and not as a site, if an atom of the slab has left its place, or if the adatom lies over 2 Å below where it would touch the slab from above (by covalent radii).", "doubts": ["Some of these results are doubtful; see the notes after them."], "energies_eV": {"barrier for hopping, in the easiest direction": {"PBEsol": 0.1, "r²SCAN+rVV10": 0.094, "RPBE": 0.075}, "adsorption energy": {"PBEsol": -2.824, "r²SCAN+rVV10": -2.859, "RPBE": -1.992}}, "agreement_between_methods": ["The barrier for hopping spans 0.025 eV among these 3 methods, or 28% of their mean size.", "The adsorption energy spans 0.867 eV among these 3 methods, or 34% of their mean size.", "They agree on the sign of each energy that more than one of them gives."], "rates_per_second": {"about": "At 25, 100, 250 and 400 °C, for crossing one copy of that saddle from the site that its barrier counts from, by transition-state theory with no tunnelling or recrossing. Every method takes PBEsol's prefactors, which treat the adatom alone, on a held slab, as a quantum harmonic oscillator. The prefactors haven't been checked against measurements, and an error of 0.1 eV in a barrier changes a rate 49-fold at 25 °C and 5.6-fold at 400 °C.", "hopping, in the easiest direction": {"prefactor": "1.3e12, 1.3e12, 1.3e12, 1.3e12 (from vibrations of 1.8, 1.8 and 4.2 THz at the site, and 2.4 and 4.3 THz across the saddle)", "note": "The barrier is under 3 kT from 25 °C in RPBE, and from 100 °C in r²SCAN+rVV10, and from 250 °C in PBEsol. The motion is then no longer by separate hops, and the rate is only a scale.", "PBEsol": "2.7e10, 5.9e10, 1.4e11, 2.4e11", "r²SCAN+rVV10": "3.4e10, 7.2e10, 1.7e11, 2.6e11", "RPBE": "7.2e10, 1.3e11, 2.5e11, 3.7e11", "fastest_over_slowest": "2.6, 2.2, 1.7, 1.5"}}, "routes_in_PBEsol": {"barrier for hopping, in the easiest direction": "Routes of this height span the whole plane. On the corrected potential one of them has 2 moves, of 1.6 and 1.6 Å, and advances by (-2.8, 0.0) Å."}, "sites_and_saddles_in_PBEsol": {"lowest site": {"place": "an fcc hollow (above no atom of the second layer)", "nearest_neighbours_A": "3 Rh at 2.68", "height_over_the_clean_slab's_outermost_atom_A": 2.13, "most_displaced_atom_of_the_slab": "Rh, by 0.05 Å", "adatom's_Bader_charge_e": 0.1, "adatom's_Hirshfeld_moment_muB": 0.0, "change_in_the_work_function_eV": -0.43, "atoms_around_the_adatom_A": "Ag 0.00 0.00 0.00; Rh 1.42 -0.82 -2.13; Rh -1.42 -0.82 -2.13; Rh 0.00 1.64 -2.13; Rh 0.00 -3.18 -2.12; Rh 2.75 1.59 -2.12; Rh -2.75 1.59 -2.12"}, "saddle of the hop": {"energy_over_the_lowest_site_eV": 0.1, "place": "a bridge", "nearest_neighbours_A": "2 Rh at 2.61", "height_over_the_clean_slab's_outermost_atom_A": 2.15, "most_displaced_atom_of_the_slab": "Rh, by 0.08 Å", "adatom's_Bader_charge_e": 0.1, "adatom's_Hirshfeld_moment_muB": 0.0, "change_in_the_work_function_eV": -0.43, "adatom's_rough_share_of_the_motion_along_the_path": 0.99, "atoms_around_the_adatom_A": "Ag 0.00 0.00 0.00; Rh 1.45 0.04 -2.17; Rh -1.45 0.04 -2.17; Rh 0.00 -2.32 -2.12; Rh 0.00 2.41 -2.13; Rh 2.76 -2.35 -2.15; Rh -2.76 -2.35 -2.15; Rh 2.76 2.43 -2.15; Rh -2.76 2.43 -2.15"}, "other site 1": {"energy_over_the_lowest_site_eV": 0.029, "place": "an hcp hollow (above an atom of the second layer)", "nearest_neighbours_A": "3 Rh at 2.69", "height_over_the_clean_slab's_outermost_atom_A": 2.14, "most_displaced_atom_of_the_slab": "Rh, by 0.04 Å", "adatom's_Bader_charge_e": 0.1, "adatom's_Hirshfeld_moment_muB": 0.0, "change_in_the_work_function_eV": -0.42, "atoms_around_the_adatom_A": "Ag 0.00 0.00 0.00; Rh -1.41 0.82 -2.14; Rh 0.00 -1.63 -2.14; Rh 1.41 0.82 -2.14; Rh -2.76 -1.59 -2.13; Rh 2.76 -1.59 -2.13; Rh 0.00 3.18 -2.13"}}, "clean_surface": {"work_function_eV": {"PBEsol": 5.21, "r²SCAN+rVV10": 5.06, "RPBE": 4.87}, "top_layer's_d_band_centre_from_the_Fermi_level_eV": {"PBEsol": {"Rh": -1.69}}, "largest_Hirshfeld_moment_of_an_atom_muB": {"PBEsol": 0.0, "r²SCAN+rVV10": 0.75, "RPBE": 0.0}}, "free_atom": {"moment_muB": {"PBEsol": 1.0, "r²SCAN+rVV10": 1.0, "RPBE": 1.0}}, "notes_on_the_results": {"doubts": ["For the lowest site, the program warned in RPBE that it couldn't rule out a lower magnetic state.", "The clean slab is magnetic in r²SCAN+rVV10 (up to 0.75 μB on an atom), but not in PBEsol and RPBE. That magnetism may be an error of the functional, which its values then carry."]}, "run_times": ["r²SCAN+rVV10 relaxation of a bulk metal in the DFT code (1 atoms): 9 s on 8 vCPUs (AMD EPYC).", "r²SCAN+rVV10 relaxation of a clean slab (64 atoms): 1,009 s on 16 vCPUs (AMD EPYC).", "PBEsol relaxation of a bulk metal in the DFT code (1 atoms): 8 s on 8 vCPUs (AMD EPYC).", "PBEsol relaxation of a clean slab, 2 runs (64 atoms): 43 to 320 s each on 16 vCPUs (AMD EPYC).", "search for sites and paths on the learned potential PET-MAD-S v1.6.0 (65 atoms): 156 s on 8 vCPUs (Intel Xeon).", "PBEsol single points that steer the search in the DFT code, 2 runs (65 atoms): 10 to 17 s each on one H100.", "search for sites and paths on the learned potential PET-MAD-S v1.6.0, corrected to the DFT points so far, 2 runs (65 atoms): 167 to 200 s each on 8 vCPUs (AMD EPYC, Intel Xeon).", "PBEsol points that settle a minimum, and its search for lower states, in the DFT code, 2 runs (65 atoms): 29 to 37 s each on one H100.", "PBEsol points that settle a saddle, and its search for lower states, in the DFT code (65 atoms): 42 s on one H100.", "PBEsol single point of a clean slab, with the search for lower states, in the DFT code (64 atoms): 459 s on 16 vCPUs (Intel Xeon).", "PBEsol states of a free atom in the DFT code (1 atoms): 9 s on 8 vCPUs (AMD EPYC).", "PBEsol single points for the adatom's vibrations in the DFT code, 2 runs (65 atoms): 22 to 23 s each on one H100.", "r²SCAN+rVV10 single point of a clean slab, with the search for lower states, in the DFT code (64 atoms): 420 s on 16 vCPUs (Intel Xeon).", "r²SCAN+rVV10 states of a free atom in the DFT code (1 atoms): 28 s on 8 vCPUs (AMD EPYC).", "r²SCAN+rVV10 points that settle a minimum, and its search for lower states, in the DFT code, 2 runs (65 atoms): 36 to 42 s each on one H100.", "r²SCAN+rVV10 points that settle a saddle, and its search for lower states, in the DFT code (65 atoms): 48 s on one H100.", "RPBE relaxation of a bulk metal in the DFT code (1 atoms): 8 s on 8 vCPUs (AMD EPYC).", "RPBE relaxation of a clean slab, 2 runs (64 atoms): 197 to 664 s each on 16 vCPUs (AMD EPYC, Intel Xeon).", "RPBE single point of a clean slab, with the search for lower states, in the DFT code (64 atoms): 1,403 s on 16 vCPUs (Intel Xeon).", "RPBE states of a free atom in the DFT code (1 atoms): 10 s on 8 vCPUs (AMD EPYC).", "RPBE points that settle a minimum, and its search for lower states, in the DFT code, 2 runs (65 atoms): 47 to 52 s each on one H100.", "RPBE points that settle a saddle, and its search for lower states, in the DFT code (65 atoms): 49 s on one H100."]}